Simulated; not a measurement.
{"formula": "Bi5S8", "space_group": "F-43m", "property": "band gap", "method": {"name": "HSE06, without phonons or spin–orbit coupling", "program": "dft", "known_error": "In our tests HSE06 left no gap in two magnets that are measured to have one of about 1 eV or more."}, "notes": ["The calculation keeps the crystal's symmetry, so it could miss a gap that needs orbitals or charges to order, or atoms to pair."], "caution": "The crystal's structure or ground state is in some doubt; see the notes after the results.", "values": {"band_gap_eV": 0.0, "sizes_of_the_largest_moments_within_atomic_spheres_μB": {"S": 0.13}}, "structure": {"cell": {"a": 11.56}, "sites": [["Bi", "4a", 0, 0, 0], ["Bi", "16e", 0.3828, 0.3828, 0.3828], ["S", "16e", 0.1293, 0.1293, 0.1293], ["S", "16e", 0.6178, 0.6178, 0.6178]], "relaxed_in": "r²SCAN+rVV10", "starting_structure": "a calculated one from the Alexandria database"}, "ground_state": {"method": "r²SCAN+rVV10", "program": "dft", "energy_above_hull_meV_per_atom": 138, "band_gap_eV": 0.0, "band_gap_with_spin_orbit_eV": 0.0, "magnetic_order": "ferromagnetic", "kind_of_order_is_decided_in_this_method": false}, "notes_on_the_results": {"notes": ["The valence and conduction bands overlap, by at least 0.04 eV.", "It isn't counted as a half-metal in HSE06: the majority spin has a gap of 2.32 eV, but the Fermi level lies at or beyond its lower edge.", "The remaining notes are on the crystal's structure and ground state.", "The magnetic order is undecided, since no order with opposed spins was tried. DFT often gives a metal weak moments that the real one lacks, so this one's may not be real."]}, "run_times": {"this_property": ["HSE06 single point with band energies (13 atoms, 4×4×4 k-mesh, bands at 1 k-point, spin-polarised): 2.3 min on 16 vCPUs (AMD EPYC)."]}}